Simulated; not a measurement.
{"formula": "Li2CuRhO4", "space_group": "P2/m", "property": "magnetocrystalline anisotropy and orbital moments", "method": {"name": "r²SCAN with spin–orbit coupling, by second variation with a local stand-in for r²SCAN's exchange–correlation kernel in the spins' response", "program": "dft", "known_error": "On 20 ferromagnetic metals in our tests, given their measured structures and orders, it had the measured easy direction for 15 and the anisotropy constant within a factor of two for 10, but another order can reverse its sign."}, "notes": ["These values belong to the calculated collinear order, which may well not be the real one, and another order would have others.", "The finest k-mesh has 4,096 points, with 53 empty bands and a smearing of 0.1 eV.", "An element's sites are numbered as they come in the structure.", "The remaining notes are on the crystal's structure and ground state.", "r²SCAN+U can choose the wrong magnetic order, or give one to a crystal that really has none."], "caution": "The crystal's structure or ground state is in some doubt; see the notes after the results.", "structure": {"cell": {"a": 5.312, "b": 2.818, "c": 5.559, "beta": 116.64}, "sites": [["Li", "1a", 0, 0, 0], ["Li", "1f", 0, 0.5, 0.5], ["Cu", "1e", 0.5, 0.5, 0], ["Rh", "1g", 0.5, 0, 0.5], ["O", "2m", 0.3093, 0, 0.7421], ["O", "2n", 0.2251, 0.5, 0.2738]], "relaxed_in": "r²SCAN+U (U = 3 eV on Cu)", "starting_structure": "a calculated one from the Alexandria database"}, "values": {"anisotropy_constant_MJ_per_m3": null}, "ground_state": {"method": "r²SCAN+U", "program": "dft", "energy_above_hull_meV_per_atom": 26, "magnetic_order": "ferrimagnetic", "kind_of_order_is_decided_in_this_method": false}, "notes_on_the_results": {"notes": ["None of the figures below is given as a value, since it is an oxide or a halide that comes out as a metal, which is often false and then spoils the anisotropy.", "Spin–orbit coupling is added to the collinear state by second variation. In r²SCAN the spin moments within atomic spheres are Cu 0.47, Rh −0.43, O1 0.09, O2 −0.07 μB. This calculation leaves out the U, so its moments and gap differ from the ground state's. The magnetic atoms are taken to be those of Cu and Rh.", "The easiest direction comes out as b. Spins along [0.98 0 1] cost 0.148 meV per magnetic atom more, and along [1 0 −0.81], the hardest, 0.732. The barrier between the first two is K = 0.64 MJ/m³, to within about 0.01 from the k-points and their smearing.", "Orbital moments within atomic spheres, in second variation, with the spins along b and then along [0.98 0 1], and positive where parallel to the atom's spin: Cu 0.016 and 0.019; Rh 0.054 and 0.095; O1 −0.002 and −0.001; O2 0.008 and 0.011 μB.", "In the calculated order, spins are parallel out to 2.82 Å, and opposed in all of the Cu–Rh pairs at 3.12 Å. The real crystal's pattern can be another.", "The remaining notes are on the crystal's structure and ground state.", "The magnetic order is undecided, since the lowest states are too close to rank with confidence.", "The crystal comes out as a metal with its U, which suits insulators: a U favours moments, and an order of charges or orbitals that would open a gap can be missed.", "The ground state leaves out spin–orbit coupling, which is strong on Rh, and can change or remove the moments, and with them the order and any gap."]}, "run_times": {"this_property": ["r²SCAN single point with force-theorem magnetic anisotropy, 2 runs (8 atoms, 512 k-points, spin-polarised): 44 s and 84 s (4,096-point k-mesh for the non-self-consistent bands) on 16 vCPUs (Intel Xeon).", "pymatgen, Ewald sums of magnetic dipoles: 1 s on 4 vCPUs (Intel Xeon).", "Together these used 34 vCPU-minutes."]}}